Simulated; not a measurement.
{"formula": "Ti2Co2Pt2ZnAl", "space_group": "P-4m2", "property": "electric field gradients and quadrupole couplings", "method": {"name": "r²SCAN", "program": "dft", "known_error": "These runs use the DFT code's usual PAW data, as the ground state did."}, "notes": ["The gradients are for atoms at rest. Vzz is the tensor's principal value of largest size. A coupling is the size of eQVzz/h, for the isotope's tabulated quadrupole moment Q (Stone, IAEA, INDC(NDS)-0833, 2021). A site's number counts its element's sites in the structure's order.", "Spin–orbit coupling is left out, which can move the gradients at and beside Pt. In our tests it moved some heavy elements' by next to nothing, and Bi's in Bi₂Se₃ by over half.", "We haven't compared a gradient at Pt with measurement, so the known error doesn't cover it.", "The gradients are those of the magnetic state, whose order, uneven filling of the orbitals or slight distortion can give a site a gradient or an asymmetry that the structure's symmetry forbids. Where it makes a site's atoms differ, the largest is given. An NQR line leaves out the hyperfine field of that order, which would split it.", "The remaining notes are on the crystal's structure and ground state.", "r²SCAN can give a metal moments that are too large, or that the real one lacks, and can choose the wrong order."], "caution": "Some of these results are doubtful; see the notes after them.", "values": {"sites": {"Ti1": {"Vzz_1e21_V_per_m2": -0.3, "asymmetry": 0.0, "isotope": "49Ti", "quadrupole_coupling_size_MHz": 1.79, "highest_NQR_line_MHz": 0.384}, "Ti2": {"Vzz_1e21_V_per_m2": 0.28, "asymmetry": 0.0, "isotope": "49Ti", "quadrupole_coupling_size_MHz": 1.68, "highest_NQR_line_MHz": 0.359}, "Co": {"Vzz_1e21_V_per_m2": 0.38, "asymmetry": 0.02, "isotope": "59Co", "quadrupole_coupling_size_MHz": 3.86, "highest_NQR_line_MHz": 0.827}, "Pt": {"Vzz_1e21_V_per_m2": 1.65, "asymmetry": 0.1, "Vzz_axis": "at right angles to c"}, "Zn": {"Vzz_1e21_V_per_m2": 0.07, "asymmetry": 0.0, "isotope": "67Zn", "quadrupole_coupling_size_MHz": 0.198, "highest_NQR_line_MHz": 0.059}, "Al": {"Vzz_1e21_V_per_m2": -0.03}}}, "structure": {"cell": {"a": 4.277, "c": 6.055}, "sites": [["Ti", "1a", 0, 0, 0], ["Ti", "1c", 0.5, 0.5, 0.5], ["Co", "2g", 0, 0.5, 0.2491], ["Pt", "2g", 0, 0.5, 0.7441], ["Zn", "1b", 0.5, 0.5, 0], ["Al", "1d", 0, 0, 0.5]], "relaxed_in": "r²SCAN", "starting_structure": "a calculated one from the Open Quantum Materials Database"}, "ground_state": {"method": "r²SCAN", "program": "dft", "energy_above_hull_meV_per_atom": 0, "magnetic_order": "antiferromagnetic"}, "notes_on_the_results": {"notes": ["Among the atoms of Pt, Vzz lies along 2 different directions.", "By Löwdin's projections in the DFT code, Pt's d orbitals hold 8.96 electrons, and dxy + dx²−y² − (dxz + dyz)/2 − dz² is −0.02, with z along the axis of Vzz. These counts move charge from anions to cations, so they compare only between sites with like neighbours, and to about 0.03 electron. A positive imbalance makes Vzz more positive, but uneven p orbitals, which aren't counted, often outweigh it.", "The gradient at Pt is what is left of large parts that cancel.", "At Ti1, Ti2, Co, Zn and Al, a coarser mesh of k-points may change the gradient by up to a quarter, or by 0.04 × 10²¹ V/m² where it is small.", "At Al the asymmetry comes out as 0.00, and 27Al's coupling and highest NQR line as 0.097 and 0.029 MHz. Only Vzz is given as a value, and it shows only that the gradient is near zero, since in a metal so small a one may be mostly the k-mesh's noise."]}, "run_times": {"this_property": ["r²SCAN single point with electric field gradients (8 atoms, 3,528 k-points, spin-polarised): 91 s on 16 vCPUs (Intel Xeon).", "r²SCAN single point with electric field gradients on a coarser k-mesh as a check (8 atoms, 1,694 k-points, spin-polarised): 5.8 min on 4 vCPUs (Intel Xeon).", "r²SCAN single point (8 atoms, 768 k-points, spin-polarised): 47 s on 16 vCPUs (AMD EPYC).", "Together these used 60 vCPU-minutes."]}}